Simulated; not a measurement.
{"formula": "Ba3Ce2O6", "space_group": "C2/m", "property": "band gap", "method": {"name": "HSE06, without phonons or spin–orbit coupling", "program": "dft", "known_error": "We have no test on such magnets, and in our tests on 44 magnetic insulators of 3d metals HSE06 missed the measured gap by 0.7 eV on average."}, "notes": ["Whether the gap is direct is judged in the zone of the magnetic cell, which is twice as large as the crystal's primitive cell and folds its bands.", "The remaining notes are on the crystal's structure and ground state.", "An order of f orbitals can distort a crystal far more here than it really does.", "r²SCAN+U can choose the wrong magnetic order, or give one to a crystal that really has none."], "caution": "The crystal's structure or ground state is in some doubt; see the notes after the results.", "structure": {"cell": {"a": 22.085, "b": 4.558, "c": 4.523, "beta": 101.16}, "sites": [["Ba", "2a", 0, 0, 0], ["Ba", "4i", 0.1834, 0, 0.1351], ["Ce", "4i", 0.3996, 0, 0.4077], ["O", "4i", 0.0857, 0, 0.5849], ["O", "4i", 0.2981, 0, 0.2272], ["O", "4i", 0.4197, 0, 0.9249]], "relaxed_in": "r²SCAN+U (U = 1 eV on Ce)", "starting_structure": "a calculated one from the Alexandria database"}, "values": {"band_gap_eV": 1.15, "gap_type": "direct", "least_direct_gap_eV": 1.15, "sizes_of_the_largest_moments_within_atomic_spheres_μB": {"Ce": 0.9}}, "ground_state": {"method": "r²SCAN+U", "program": "dft", "energy_above_hull_meV_per_atom": 99, "band_gap_eV": 0.71, "magnetic_order": "antiferromagnetic", "kind_of_order_is_decided_in_this_method": false}, "notes_on_the_results": {"notes": ["The remaining notes are on the crystal's structure and ground state.", "The crystal's relaxation began in space group I4/mmm with 11 atoms in the primitive cell, and didn't keep that symmetry.", "The magnetic order is undecided, since the states that were compared may fill their orbitals differently."]}, "run_times": {"this_property": ["HSE06 single point with band energies (22 atoms, 25 k-points, bands at 5 k-points, spin-polarised): 15 min on 16 vCPUs (AMD EPYC).", "HSE06 single point with band energies (22 atoms, 25 k-points, bands at 5 k-points, spin-polarised): 10 min on 32 vCPUs (Intel Xeon).", "PBEsol+U single point, 2 runs (22 atoms, 10 k-points, spin-polarised): 37 to 75 s each on 4 vCPUs (Intel Xeon).", "PBEsol+U single point (22 atoms, 10 k-points, spin-polarised): 62 s on 16 vCPUs (Intel Xeon).", "PBEsol+U search for the lowest filling of the orbitals (22 atoms, 10 k-points, spin-polarised, light settings): 2.1 min on 4 vCPUs (Intel Xeon).", "Together these used 9.8 vCPU-hours."]}}